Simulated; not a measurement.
{"formula": "Ta5Pt3", "space_group": "Cmmm", "property": "orbital make-up of the electronic states", "method": {"name": "r²SCAN, with Löwdin's projections of the states", "program": "our DFT code", "known_error": "In our tests on 61 crystals, our DFT code and VASP agreed within 0.05 eV on a centre and 1 point on a share nine times in ten, but another choice of orbitals often changes a share by 10 to 60% of itself, and typically moves a centre by 0.1 eV, or by 0.3 for an early metal's d and 0.7 for a metal's p."}, "notes": ["Our DFT code projects the states on free atoms' orbitals, made orthogonal by Löwdin's method, and our own script averages over energy, so counts and shares are approximate.", "A shell's centre is the mean energy of the middle 80% of its filled states, over all its element's atoms, and its marks are the means around their 10% and 90% points. Its count includes its share of the bonds, so a formally empty shell has one too.", "Energies are from the Fermi level, and states are counted down to −12 eV, or −17 for Ta 5d. A shell may have gaps between its marks, so its centre is a mean and needn't be a level. Weight in a distant band can pull a mark far out, and the centre too.", "Densities of states are of both spins, and are converged to about 5%, except beside narrow peaks and in dips. Those at the Fermi level are averaged over about 0.1 eV, so beside a steep edge they take in its tail.", "The rest of the states lies in shells that aren't named, such as most elements' outer s, or in no orbital, as between the atoms. Most metals' empty p shells aren't projected on, so their neighbours' counts and shares take in part of that weight.", "These states are calculated without spin–orbit coupling, which would split Pt 5d and Ta 5d."], "values": {"filled_shells": {"Ta 5d": {"electrons_per_atom": 4.0, "centre_eV": -2.46, "lower_mark_eV": -5.6, "upper_mark_eV": -0.5}, "Pt 5d": {"electrons_per_atom": 8.8, "centre_eV": -4.24, "lower_mark_eV": -5.9, "upper_mark_eV": -2.0}}, "states_at_the_fermi_level_per_eV_per_atom": 0.73, "mean_states_per_eV_per_atom_in_ranges_from_the_fermi_level": {"−1.5 to 0 eV": 0.93, "−0.3 to 0 eV": 0.7, "0 to 0.3 eV": 0.71, "0 to 1.5 eV": 0.67}, "shares_at_the_fermi_level_percent": {"Ta 5d": 75, "Pt 5d": 15, "the rest": 10}, "states_at_the_fermi_level_per_eV_per_atom_of_its_element": {"Ta 5d": 0.87, "Pt 5d": 0.29}}, "structure": {"cell": {"a": 7.716, "b": 8.424, "c": 4.121}, "sites": [["Ta", "2a", 0, 0, 0], ["Ta", "4e", 0.25, 0.25, 0], ["Ta", "4j", 0, 0.2706, 0.5], ["Pt", "2b", 0.5, 0, 0], ["Pt", "4h", 0.2429, 0, 0.5]], "relaxed_in": "r²SCAN", "starting_structure": "a calculated one from the Alexandria database"}, "ground_state": {"method": "r²SCAN", "program": "our DFT code", "energy_above_hull_meV_per_atom": 80, "magnetic_order": "none"}, "notes_on_the_results": {"notes": ["Within 1.5 eV of the Fermi level the density of states, per eV and atom and averaged over about 0.1 eV, is highest (1.18) at −1.20 eV. Within 1.5 eV of the Fermi level it is lowest (0.59) at the upper end of that range."]}, "run_times": {"this_property": ["Our DFT code, r²SCAN single point with density of states (8 atoms, 324 k-points, 2,304-point k-mesh for the density of states): 23 s on 16 vCPUs (AMD EPYC)."]}}